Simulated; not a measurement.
{"formula": "C20H12CuN2O4", "space_group": "C2/c", "property": "magnetic ground state among collinear orders", "method": {"name": "r²SCAN+rVV10", "program": "dft", "known_error": "On insulators without a U in our tests, it told rightly whether a magnet has a net moment or is an antiferromagnet in 124 of 135, missed measured ordered moments by 0.4 μB on average, and gave an order to 9 of 22 that really have none. Its competing phases and elements may have used any of our builds. Put on one zero, their energies agreed within 0.13 meV per atom in nine of ten, but about one magnetic run in fifty ended in another state."}, "notes": ["The moments are spins alone, and a site's is that within a sphere whose radius is about 0.4 of its atom's shortest bond.", "A label such as O1 counts that element's sites, in the structure's order.", "r²SCAN binds monovalent Cu in oxides too weakly against divalent Cu and the metal, by about 0.1 eV for each Cu atom in our test against measurement. So it makes Cu₂O unstable against CuO and Cu, though the real one is stable.", "This is the lowest state found from ten collinear starts.", "Without a U, the gap in r²SCAN+rVV10 of a compound with moments on an open d shell can be several times too narrow."], "caution": "Some of these results are doubtful; see the notes after them.", "values": {"magnetic_order": "ferromagnetic", "kind_of_order_is_decided_in_this_method": false, "net_moment_μB_per_formula_unit": 1.0, "magnetisation_T": 0.03, "site_moments_μB": {"N": 0.05, "Cu": 0.64, "O1": 0.07}}, "structure": {"cell": {"a": 15.096, "b": 9.974, "c": 10.18, "beta": 90.99}, "sites": [["N", "8f", 0.0538, 0.2002, 0.3535], ["H", "8f", 0.0526, 0.3398, 0.8429], ["H", "8f", 0.1229, 0.0975, 0.4982], ["H", "8f", 0.1106, 0.1535, 0.0814], ["H", "8f", 0.1485, 0.5267, 0.5068], ["H", "8f", 0.1875, 0.3014, 0.5991], ["H", "8f", 0.2117, 0.2814, 0.2336], ["Cu", "4e", 0, 0.0486, 0.25], ["C", "8f", 0.03, 0.3215, 0.3047], ["C", "8f", 0.0297, 0.4339, 0.8011], ["C", "8f", 0.0612, 0.4435, 0.3572], ["C", "8f", 0.108, 0.1953, 0.4573], ["C", "8f", 0.1214, 0.4355, 0.4641], ["C", "8f", 0.1337, 0.1018, 0.8245], ["C", "8f", 0.1436, 0.3117, 0.5144], ["C", "8f", 0.1713, 0.1975, 0.0467], ["C", "8f", 0.1932, 0.1803, 0.9151], ["C", "8f", 0.2278, 0.2668, 0.1312], ["O", "8f", 0.0544, 0.9171, 0.3652], ["O", "8f", 0.1621, 0.0571, 0.7197]], "relaxed_in": "r²SCAN+rVV10", "starting_structure": "a measured one from the Crystallography Open Database"}, "ground_state": {"method": "r²SCAN+rVV10", "program": "dft", "energy_above_hull_meV_per_atom": 211}, "notes_on_the_results": {"notes": ["The lowest orders that were compared lie within 1 meV per magnetic atom of each other, so in this method the crystal would order only below about 10 K, if at all, unless other pairs of spins couple more strongly.", "Its volume ends 6% smaller than in the measured structure from which it began. The calculation leaves out thermal and zero-point expansion.", "The magnetic order is undecided, since the lowest states are too close to rank with confidence. One of them has opposed spins and no net moment, and the values are for another."]}}